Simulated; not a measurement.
{"formula": "SrMg2Bi2", "space_group": "I4/mmm", "property": "refractive index and optical absorption", "method": {"name": "r²SCAN with spin–orbit coupling, by independent particles, with the shift that would give HSE06's gap without the coupling, and without excitons, local fields or phonons", "program": "dft", "known_error": "In our tests it missed 15 measured gaps of compounds of Tl, Pb or Bi by 0.4 eV on average, mostly too low, and eight refractive indices were 4% too high."}, "notes": ["Each transition is smeared by 0.1 eV, which limits how well an onset is placed.", "The remaining notes are on the crystal's structure and ground state.", "The ground state's two gaps alone don't show whether spin–orbit coupling has inverted the bands.", "Without spin–orbit coupling, the gap in r²SCAN+rVV10 of a compound of Pb, Bi or Po can be far wider than the real one, as it is in PbTe and Bi₂Te₃.", "With spin–orbit coupling a gap in r²SCAN+rVV10 is usually too narrow, unless the bands are inverted, so it needn't be nearer the real one than the gap without."], "structure": {"cell": {"a": 4.539, "c": 14.862}, "sites": [["Sr", "2a", 0, 0, 0], ["Mg", "4d", 0, 0.5, 0.25], ["Bi", "4e", 0, 0, 0.3759]], "relaxed_in": "r²SCAN+rVV10", "starting_structure": "a calculated one from the Open Quantum Materials Database"}, "values": {"refractive_index_at_long_wavelengths": 3.97, "electronic_permittivity": 15.7, "refractive_index_at_589_nm": 4.38, "refractive_index_at_589_nm_by_polarisation": {"across c": 4.45, "along c": 4.54}, "birefringence_at_long_wavelengths": 0.753, "birefringence_at_589_nm": 0.089, "abbe_number": null, "onset_of_direct_absorption_at_1_per_μm_eV": 0.61, "onset_above_band_gap_eV": 0.42, "onset_of_direct_absorption_at_10_per_μm_eV": 1.48, "direct_absorption_at_589_nm_per_μm": 34, "efficiency_of_an_ideal_solar_cell_0.5_μm_thick_by_direct_absorption_percent": 1.1}, "ground_state": {"method": "r²SCAN+rVV10", "program": "dft", "energy_above_hull_meV_per_atom": 95, "magnetic_order": "none"}, "notes_on_the_results": {"notes": ["Every transition is moved down by 0.10 eV, which without the coupling would make the least direct gap 0.59 eV, as in HSE06. The coupling narrows r²SCAN's least direct gap by 0.30 eV, to 0.39 eV, which the shift makes 0.29 eV. It narrows r²SCAN's band gap by 0.26 eV, and the same change turns the 0.45 eV in HSE06 into 0.19 eV.", "Direct absorption that is under 1 per μm, but can still matter in a thick piece, begins at the least direct gap of 0.29 eV.", "Some polarisation reaches 1 per μm at 0.45 eV, and at 0.67 eV all of them do, a spread of 0.22 eV. By axis, it is first reached at 0.67 eV across c and 0.45 eV along c.", "Up to 7 eV, the mean ε₂, smoothed by 0.1 eV, has a peak of 20 at 2.5 eV.", "Light of 589 nm lies above the direct gap, so the index there is the real part of a complex one, which we haven't tested and which can change fast with the wavelength. The mean index doesn't rise from 656 nm to 486, where it is 4.56 and 4.07, so it has no Abbe number.", "Sunlight (AM1.5G) offers 69.0 mA/cm² above the band gap of 0.19 eV, of which a film 500 nm thick on a mirror, with no reflection at its front, absorbs 64.0 by direct transitions. With only the radiative loss of a perfect absorber with that gap, a film's efficiency would be 1.1%.", "Without the coupling, by the same functional and shift, absorption would reach 1 per μm at 0.85 eV, which is 0.40 eV above its band gap of 0.45 eV; the spread between polarisations would be 0.65 eV; at 589 nm the absorption would be 34 per μm and the index 4.65; a film's efficiency would be 9.6%.", "The onsets share the error of HSE06's gap. In our tests on 27 semiconductors to which it gave under 1 eV, HSE06 missed the measured gap by 0.2 eV on average.", "The remaining notes are on the crystal's structure and ground state.", "The crystal lies 95 meV per atom above another structure of this formula, one from the Materials Project in space group P-3m1."]}, "run_times": {"this_property": ["r²SCAN single point, 2 runs (5 atoms): 6 s (75 k-points) and 8 s (243 k-points) on 4 vCPUs (AMD EPYC).", "r²SCAN single point with band energies, 2 runs (5 atoms, 147 k-points): 8 s (bands at 26 k-points) and 9 s (bands at 89 k-points) on 4 vCPUs (AMD EPYC).", "HSE06 single point with band energies (5 atoms, 147 k-points, bands at 7 k-points): 14 s on 16 vCPUs (AMD EPYC).", "r²SCAN+SOC single point with band energies (5 atoms, 100 k-points, with a search for the band edges over many further k-points): 10 s on 16 vCPUs (AMD EPYC).", "r²SCAN+SOC ground state and band symmetries (5 atoms, 6×6×6 k-mesh): 16 s on 16 vCPUs (AMD EPYC).", "r²SCAN+SOC single point with independent-particle optics (5 atoms, 243 k-points, 15,552-point k-mesh for the optics, 126 bands): 4.7 min on 16 vCPUs (AMD EPYC).", "r²SCAN single point with independent-particle optics (5 atoms, 243 k-points, 15,552-point k-mesh for the optics, 63 bands): 37 s on 16 vCPUs (AMD EPYC).", "r²SCAN single point with independent-particle optics (5 atoms, 243 k-points, 63 bands, k·p interpolation between the k-points): 34 s on 4 vCPUs (AMD EPYC).", "Together these used 1.7 vCPU-hours."]}}